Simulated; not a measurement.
{"formula": "PdAu6Zn2", "space_group": "C2/m", "property": "electric field gradients and quadrupole couplings", "method": {"name": "r²SCAN", "program": "our DFT code", "known_error": "These runs use's own PAW data, which differ from the ground state's."}, "notes": ["The gradients are for atoms at rest. Vzz is the tensor's principal value of largest size. A coupling is the size of eQVzz/h, for the isotope's tabulated quadrupole moment Q (Stone, IAEA, INDC(NDS)-0833, 2021). A site's number counts its element's sites in the structure's order.", "Spin–orbit coupling is left out, which can move the gradients at and beside Au. In our tests it moved some heavy elements' by next to nothing, and Bi's in Bi₂Se₃ by over half."], "caution": "Some of these results are doubtful; see the notes after them.", "structure": {"cell": {"a": 7.603, "b": 4.848, "c": 8.379, "beta": 102.74}, "sites": [["Pd", "2a", 0, 0, 0], ["Au", "4i", 0.0271, 0, 0.342], ["Au", "4i", 0.3241, 0, 0.8888], ["Au", "4i", 0.351, 0, 0.234], ["Zn", "4i", 0.3229, 0, 0.5704]], "relaxed_in": "r²SCAN", "starting_structure": "a calculated one from the Alexandria database"}, "values": {"sites": {"Pd": {"Vzz_1e21_V_per_m2": -0.36, "asymmetry": 0.21, "isotope": "105Pd", "quadrupole_coupling_size_MHz": 5.76, "highest_NQR_line_MHz": 1.71}, "Au1": {"Vzz_1e21_V_per_m2": -7.29, "asymmetry": 0.57, "Vzz_axis": "at 26° to its shortest bond (to Zn)", "isotope": "197Au", "quadrupole_coupling_size_MHz": 96.5, "highest_NQR_line_MHz": 50.8}, "Au2": {"Vzz_1e21_V_per_m2": 6.88, "asymmetry": 0.69, "Vzz_axis": "along c (along its bonds to Au and Zn)", "isotope": "197Au", "quadrupole_coupling_size_MHz": 91.0, "highest_NQR_line_MHz": 49.0}, "Au3": {"Vzz_1e21_V_per_m2": 8.0, "asymmetry": 0.64, "Vzz_axis": "along c (along its bonds to Au and Zn)", "isotope": "197Au", "quadrupole_coupling_size_MHz": 106, "highest_NQR_line_MHz": 56.4}, "Zn": {"Vzz_1e21_V_per_m2": -5.03, "asymmetry": 0.42, "isotope": "67Zn", "quadrupole_coupling_size_MHz": 14.8, "highest_NQR_line_MHz": 4.31}}}, "ground_state": {"method": "r²SCAN", "program": "our DFT code", "energy_above_hull_meV_per_atom": 88, "magnetic_order": "none"}, "notes_on_the_results": {"notes": ["By Löwdin's projections in our DFT code, Au1's d orbitals hold 9.76 electrons, and dxy + dx²−y² − (dxz + dyz)/2 − dz² is +0.01, with z along the axis of Vzz; Au2's d orbitals hold 9.77 electrons, and dxy + dx²−y² − (dxz + dyz)/2 − dz² is 0.00, with z along the axis of Vzz; Au3's d orbitals hold 9.77 electrons, and dxy + dx²−y² − (dxz + dyz)/2 − dz² is −0.01, with z along the axis of Vzz. These counts move charge from anions to cations, so they compare only between sites with like neighbours, and to about 0.03 electron. A positive imbalance makes Vzz more positive, but uneven p orbitals, which aren't counted, often outweigh it.", "The gradient at Pd is what is left of large parts that cancel. In our repeats of gradients over 0.3 × 10²¹ V/m² that passed our other checks, our DFT code's and VASP's sizes differed by over a quarter at 3 of 36 sites of Pd.", "The gradient at Au1, Au2 and Au3 is less sure than the known error says. Those of linear gold(I) were 11 to 38% too small, and those of square-planar gold(III) up to 1.9 mm/s off, most of all where the measured one is near zero.", "At Pd and Zn, a coarser mesh of k-points may change the gradient by up to a quarter, or by 0.04 × 10²¹ V/m² where it is small.", "The remaining notes are on the crystal's structure and ground state.", "Another structure of this formula, one from Alexandria in space group C2/m too but with its atoms arranged differently, lies 67 meV per atom below the crystal."]}, "run_times": {"this_property": ["Our DFT code, r²SCAN single point with electric field gradients (9 atoms, 2,888 k-points): 79 s on 16 vCPUs (Intel Xeon).", "Our DFT code, r²SCAN single point with electric field gradients on a coarser k-mesh as a check (9 atoms, 1,296 k-points): 2.5 min on 4 vCPUs (Intel Xeon).", "Our DFT code, r²SCAN single point (9 atoms, 605 k-points): 28 s on 16 vCPUs (Intel Xeon).", "Together these used 39 vCPU-minutes."]}}